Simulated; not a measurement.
{"formula": "BaPtF6", "space_group": "R-3", "property": "dielectric response", "method": {"name": "r²SCAN perturbation theory, at 0 K", "program": "dft", "known_error": "In our tests against measurements, in r²SCAN, electronic permittivities under 5, in transition metals' compounds, were typically 10% off (4 crystals), and static ones under 20 were 4% off (85, mostly measured at room temperature)."}, "notes": ["The indices and the reflectance, at normal incidence, hold well below the gap and above the vibrations, and the polarisability is by Clausius and Mossotti's relation. A single permittivity is a mean over directions, and the single index and the reflectance follow from the mean electronic permittivity. The principal indices are listed lowest first, and the birefringence is their spread.", "Tensors have x along a and y in the plane of a and b, and a Born tensor is that of the atom at its site's listed position, with a row for each direction of the field.", "The listed frequencies are harmonic, at Γ and transverse, with each degenerate set given once. Stability away from Γ wasn't calculated.", "The values leave out spin–orbit coupling.", "The remaining notes are on the crystal's structure and ground state.", "In our tests on compounds of Rh, Ir, Pd, Pt or Au with oxygen or a halogen, the gap in r²SCAN was typically 30 to 50% narrower than HSE06's, which may itself be too wide.", "With spin–orbit coupling a gap in r²SCAN is usually too narrow, so it needn't be nearer the real one than the gap without."], "values": {"static_permittivity": 7.37, "electronic_permittivity": 2.73, "ionic_permittivity": 4.64, "refractive_index": 1.65, "principal_refractive_indices": [1.628, 1.628, 1.702], "birefringence": 0.074, "reflectance_below_the_gap": 0.061, "electronic_polarisability_Å3_per_formula_unit": 9.94, "static_permittivity_tensor": [[7.48, 0, 0], [0, 7.48, 0], [0, 0, 7.14]], "electronic_permittivity_tensor": [[2.65, 0, 0], [0, 2.65, 0], [0, 0, 2.9]], "born_charges_e": [{"site": "Ba", "mean": 2.87, "tensor": [[2.8, -0.13, 0], [0.13, 2.8, 0], [0, 0, 3.0]]}, {"site": "Pt", "mean": 3.07, "tensor": [[2.84, 0.13, 0], [-0.13, 2.84, 0], [0, 0, 3.53]]}, {"site": "F", "mean": -0.99, "tensor": [[-0.47, 0.15, 0.14], [0.14, -1.41, -0.52], [0.09, -0.54, -1.09]]}], "infrared_active_frequencies_cm-1": [90, 115, 243, 247, 277, 301, 552, 552], "permittivity_that_each_adds": [2.72, 1.12, 0.08, 0.0, 0.04, 0.09, 0.21, 0.37], "other_optical_frequencies_cm-1": [98, 152, 224, 234, 578, 598], "highest_polar_longitudinal_frequency_cm-1": 613}, "structure": {"cell": {"a": 7.376, "c": 7.245}, "sites": [["Ba", "3a", 0, 0, 0], ["Pt", "3b", 0, 0, 0.5], ["F", "18f", 0.0651, 0.231, 0.6673]], "relaxed_in": "r²SCAN", "starting_structure": "a calculated one, made by putting other elements into a structure from the Materials Project or the Crystallography Open Database and relaxing it with the learned potential PET-OMat"}, "ground_state": {"method": "r²SCAN", "program": "dft", "energy_above_hull_meV_per_atom": 0, "magnetic_order": "none"}, "notes_on_the_results": {"notes": ["Of the 4.64 that the ions add to the mean permittivity, 2.72 comes from the vibration at 90 cm⁻¹ (kinetic energy 69% Ba, 21% Pt and 10% F), 1.12 from that at 115 cm⁻¹ (69% Ba, 20% Pt and 11% F) and 0.37 from that at 552 cm⁻¹ (82% F and 18% Pt). The polar vibrations' mean frequency, weighted by what each adds and taken over inverse squares, is 104 cm⁻¹.", "The lowest optical vibration's kinetic energy is 69% Ba, 21% Pt and 10% F, and the highest one's 100% F.", "The structure's symmetry forbids piezoelectricity."]}, "run_times": {"this_property": ["r²SCAN DFPT Γ-point phonons, permittivity and Born charges with their ground state (8 atoms, 100 k-points, further k-points of its own for the field's response): 33 s on 4 vCPUs (Intel Xeon 6975P-C)."]}}